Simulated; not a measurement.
{"formula": "BaMn2(PO4)2", "space_group": "R-3", "property": "effective masses", "method": {"name": "r²SCAN+U without spin–orbit coupling or phonons, as the bare bands' conductivity masses, averaged over each edge's carriers at 300 K", "program": "The DFT code and BoltzTraP2 26.3.1"}, "notes": ["A carrier's mass is the harmonic mean over directions.", "The distance to the next band is the least at one k-point, among the states within 0.1 eV of the edge.", "The moments are held in their order, which a real crystal may have lost at 300 K. Another order, even of nearly the same energy, can halve or double a heavy mass.", "Values are capped at 50 mₑ. A heavier mass is only rough, and the interpolation's noise can make it far too light.", "These masses can depend strongly on the U, and with the same U two codes differed by a quarter in one of our tests. Real carriers in such a crystal may hop as small polarons, which are left out.", "Coordinates of k are in the reciprocal axes of the conventional cell.", "The remaining notes are on the crystal's structure and ground state.", "In our tests on oxides of divalent Mn or Ni, the gap in r²SCAN with a U was mostly too narrow, by up to 1.8 eV.", "r²SCAN+U can choose the wrong magnetic order, or give one to a crystal that really has none."], "caution": "Some of these results are doubtful; see the notes after them.", "structure": {"cell": {"a": 4.981, "c": 22.998}, "sites": [["Ba", "3a", 0, 0, 0], ["Mn", "6c", 0, 0, 0.1739], ["P", "6c", 0, 0, 0.4222], ["O", "6c", 0, 0, 0.3565], ["O", "18f", 0.0207, 0.3045, 0.555]], "relaxed_in": "r²SCAN+U (U = 1.7 eV on Mn)", "starting_structure": "a calculated one, made by putting other elements into a structure from the Materials Project or the Crystallography Open Database and relaxing it with the learned potential PET-OMat"}, "values": {"electron_mass_mₑ": 0.49, "electron_masses_by_direction_mₑ": {"in the ab plane": 0.48, "along c": 0.52}, "electron_density_of_states_mass_mₑ": 0.48, "effective_density_of_conduction_states_at_300_K_per_cm3": 8.4e+18, "conduction_bottom_at": "Γ", "distance_to_the_next_conduction_band_of_its_spin_eV": 0.32, "hole_mass_mₑ": 8.3, "hole_masses_by_direction_mₑ": {"in the ab plane": 5.7, "along c": "over 50"}, "hole_density_of_states_mass_mₑ": 15, "effective_density_of_valence_states_at_300_K_per_cm3": 1.5e+21, "valence_top_at": "near k = (0.65, −0.33, 0.1)", "distance_to_the_next_valence_band_of_its_spin_eV": 0.15}, "ground_state": {"method": "r²SCAN+U", "program": "dft", "energy_above_hull_meV_per_atom": 0, "magnetic_order": "antiferromagnetic"}, "notes_on_the_results": {"notes": ["Holes, whose edge lies at a point near k = (0.65, −0.33, 0.1): 5.69 mₑ in the ab plane and 120 along c, with a harmonic mean of 8.34. Their density-of-states mass, with all bands and valleys, is 15.1 mₑ. At the edge's own wavevector, the next band of its spin lies 0.29 eV lower. Among the states within 0.1 eV of the edge, that vertical distance falls to about 0.15 eV."], "on_the_method": {"known_error": "We have no test on magnets or on bands as narrow as its holes', whose masses depend strongly on the functional and the U, and whose real carriers often hop as small polarons."}}, "run_times": {"this_property": ["r²SCAN+U single point with band energies, 6 runs (13 atoms, 256 k-points, spin-polarised): from 13 s (bands at 1 k-point) to 59 s (bands at 320 k-points) on 16 vCPUs, summing to 3.1 min.", "BoltzTraP2, band interpolation and Boltzmann transport (13 atoms, 10 bands, 364 irreducible k-points): 7 s on 4 vCPUs (Intel Xeon).", "Together these used 50 vCPU-minutes."]}}